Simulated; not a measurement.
{"fragment": "WCl", "formula": "WCl", "covered_by": "Si*, 15 in the cell, or 12.1 a nm²", "face": "tetragonal WSi₂(112)", "about": "Part of a network of reactions for the thermal atomic layer deposition of WSi2 on itself. The slab was cut from the crystal at rev-vdW-DF2's lattice (a = 3.226, c = 7.858 Å), and is 8.4 Å thick, with its lowest 57% of atoms held and Si outermost. In rev-vdW-DF2 it had the lowest surface energy of 19 endings of 9 low-index faces that aren't polar, each in its smallest cell, at chemical potentials midway between those of the film's equilibria with its two neighbouring solids. In rev-vdW-DF2's tests of this slab with Cl, CO and an adatom, a finer k-mesh than the energies' moved an energy of adsorption by up to 0.005 eV (0.3%), a wider cell (where the site was the same) by 0.04 eV (2.4%), and more held layers by 0.09 eV (5.5%), where the percentages are of those energies' mean size. Its outer atoms shift off their symmetric places, in patterns that lie within 0.02 eV a cell of one another. The film is taken to be this form of the crystal, though it may grow in another, or be amorphous.", "method": "Plane-wave PAW DFT in our DFT code. rev-vdW-DF2 made the structures and vibrations, from starts that learned potentials proposed, and r²SCAN+rVV10, optB88-vdW and RPBE are single points on those structures. optB88-vdW is close kin to rev-vdW-DF2, so their agreement shows little. RPBE has no dispersion, so it binds large fragments too weakly, to the slab and to each other. A star marks what is adsorbed. Energies are electronic, with no zero-point energy unless they say so. PET-MAD ran with D3 dispersion. The slab is W24Si60, with its lowest 48 atoms held, in a cell of 1.24 nm² by 25 Å, with a dipole correction. Its k-mesh is 2×2 shifted for structures and 3×3 for energies, which are extrapolated from a Gaussian smearing of 0.2 eV. Each energy had a search for lower electronic states. rev-vdW-DF2's also tested for a magnet, and the other methods have spin only where it found one. In a bond or a structure the slab's atoms are marked (s) and the layer's (l), and z is from the slab's highest atom under the layer alone. Atoms count as bonded within 1.22 times the sum of their covalent radii plus 0.1 Å, and hollows of different stacking aren't told apart. Wavenumbers are with the slab held still, so by the reduced mass the stretch of a bond to one of its atoms is too low, by up to about half where that atom is much the lighter. The layer is held still too, so the stretch of a heavy atom's bond to one of its light atoms can be several times too low. The layer serves as the surface. Its atoms stay near their places in the lowest arrangement found in which all touch the slab, and none of the slab's moves by over about 1.8 Å. Each energy is taken against that layer alone. Whatever the equation names is added to the whole layer. Whether such a layer would form, or last at a process's temperature, isn't tested here.", "the_layer_alone_in_rev-vdW-DF2": {"copies_by_their_bonds": {"Si to 1 Si": 9, "Si to 3 Si and 1 W": 6}, "contacts_of_bonding_length_between_copies": {"Si–Si": 30}}, "known_errors": ["Against 9 binding energies of H, O and small molecules on Ru, Rh and Ir, derived from measurements, the mean absolute error was 0.33 eV (29% of the mean size) in rev-vdW-DF2, 0.49 (43%) in r²SCAN+rVV10, 0.33 (29%) in optB88-vdW and 0.29 (25%) in RPBE. In rev-vdW-DF2, all of them were too strong. RPBE's error is mostly that of NH₃ and two alkanes, which it binds too weakly or not at all. In rev-vdW-DF2, 7 differences between them of over 0.2 eV (0.61 on average) were 25% off, and 100% had the right sign. So rev-vdW-DF2 missed our pass mark (0.2 eV and 25%, with differences under 50% off and 85% right in sign). Trends between faces are barely tested. No measured case had a halogen, a precursor or a large ligand, or was on Mo or a compound.", "In all 26 whole reactions that were checked against tabulated enthalpies (of metal halides, carbonyls and RuO₄), all four methods put the way from the gaseous precursor to the film too far uphill, by a mean 1.6 to 1.9 eV a molecule (47% to 57% of the mean size). Their spread doesn't show this error, and how it's shared among the steps is unknown.", "That check is of clean faces. Among spectators only two values were checked, water's binding among O on Ru and CO's barrier to burning among O on Rh (with 0.44 of a layer, against the measured 0.5), and the mean absolute error was 0.18 eV (20% of the mean size) in rev-vdW-DF2, 0.33 (37%) in r²SCAN+rVV10, 0.18 (21%) in optB88-vdW and 0.27 (30%) in RPBE. These are too few for a pass.", "A lower arrangement may exist. A fragment that is no step's reactant has seldom had such a start.", "Of 161 random states and tops on covered faces, a search twice as long from another seed found one lower by over 0.1 eV for 29 (18%), by 1.12 eV at most, and only a higher one for 25. It found one for 1 of the 2 that had none.", "In 14 random cases with no spin in the narrower cells, VASP's r²SCAN+rVV10 gave the saddles' heights over their two ends within 0.008 eV of this program's on average (1.0% of their mean size), and 0.04 eV at worst."], "search": "The learned potential PET-MAD relaxed 40 starts, and then 16 changes to the lowest. Another learned potential relaxed the lowest again, with more starts. DFT relaxed 2 of the proposed structures.", "reaction": "W(solid) + HCl(g) → WCl* + 0.5 H2(g)", "its_energy_eV": {"covered": {"rev-vdW-DF2": -0.85, "r²SCAN+rVV10": -0.82, "optB88-vdW": -0.82, "RPBE": -0.23, "range": "0.62 eV, 91% of their mean size (0.03 eV without RPBE)", "signs": "agree"}, "clean": {"rev-vdW-DF2": -1.04, "r²SCAN+rVV10": -1.15, "optB88-vdW": -1.11, "RPBE": -0.97}}, "rise_from_the_clean_face_eV": {"rev-vdW-DF2": 0.2, "r²SCAN+rVV10": 0.34, "optB88-vdW": 0.29, "RPBE": 0.75, "range": "0.55 eV, 139% of their mean size (0.14 eV without RPBE)", "signs": "agree"}, "in_rev-vdW-DF2": {"bonded": "W to 7 Si and 2 W", "bonded_on_the_clean_face": "W to 5 Si and 2 W", "bonds_to_the_slab_Å": {"W1–Si(s)": [2.48, 2.54, 2.57, 2.59, 2.63], "W1–Si(l)": [2.63, 2.79], "W1–W(s)": [3.17, 3.4]}, "own_bonds_Å": {"W1–Cl2": 2.42}, "bader_charge_e": -0.17, "bader_charges_e": {"W1": 0.41, "Cl2": -0.59}, "work_function_eV": {"the_layer_alone": 5.06, "with_it": 5.14}, "wavenumbers_cm-1": "79 110 130 142 153 267", "structure_Å": "W1 0.00 0.00 0.62; Cl2 0.26 1.30 2.65; Si(s) -0.13 0.14 -1.97; W(s) -0.94 2.60 -1.35; W(s) 2.35 -0.64 -1.42; Si(s) -1.71 -1.52 -0.67; Si(s) 1.42 1.72 -0.60; Si(s) -2.37 0.81 0.02; Si(s) 0.69 -2.24 -0.19; Si(l) 0.55 -2.18 2.27; Si(l) 2.47 -0.74 1.16"}, "run_times": ["a search for a fragment's layers with the learned potential PET-MAD (113 atoms): 3,032 s on 16 vCPUs (AMD EPYC).", "anneals by molecular dynamics, and relaxations with a learned potential, and not DFT (99 atoms): 115 s on one shared H100.", "relaxations with a learned potential, and not DFT, 2 runs (99 to 101 atoms): 2 to 11 s each on one shared H100.", "rev-vdW-DF2 relaxation of a slab in our DFT code, 7 runs (99 to 101 atoms): 80 to 148 s each on 16 vCPUs (AMD EPYC, Intel Xeon).", "rev-vdW-DF2 single point on a slab in our DFT code, with a search for lower electronic states, 3 runs (99 to 101 atoms): 16 to 202 s each on 16 vCPUs (AMD EPYC).", "a search for a fragment's poses with the learned potential PET-MAD (101 atoms): 269 s on 16 vCPUs (AMD EPYC).", "r²SCAN+rVV10 single point on a slab in our DFT code, with a search for lower electronic states, 2 runs (99 to 101 atoms): 95 to 166 s each on 16 vCPUs (AMD EPYC).", "optB88-vdW single point on a slab in our DFT code, with a search for lower electronic states, 2 runs (99 to 101 atoms): 54 to 85 s each on 16 vCPUs (AMD EPYC, Intel Xeon).", "RPBE single point on a slab in our DFT code, with a search for lower electronic states, 2 runs (99 to 101 atoms): 29 to 67 s each on 16 vCPUs (AMD EPYC, Intel Xeon).", "rev-vdW-DF2 force constants of an adsorbate by finite differences in our DFT code (101 atoms): 161 s on 16 vCPUs (AMD EPYC)."]}